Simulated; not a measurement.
{"formula": "TlAsSe2", "space_group": "P2_1/c", "property": "relaxed structure and ground state", "method": {"name": "r²SCAN", "program": "VASP 6.6.1", "in_general": "The crystal is relaxed with density functional theory in VASP, a plane-wave PAW code, using r²SCAN, a meta-GGA functional, with spin. DFT starts from a learned potential's guess (PET-MAD or PET-OMat) where that lies near the starting structure, and from the starting structure too where the guess goes far. A few collinear magnetic orders are tried wherever a moment survives, and the relaxation keeps the starting symmetry unless such an order lowers it. All this is at 0 K, for perfectly ordered crystals, without zero-point energy, spin–orbit coupling, a Hubbard U or long-range dispersion forces. VASP gives the energies, forces and stresses, and our own optimiser moves the atoms and the cell, with the stress corrected for the finite cutoff.", "caveats": ["Spin–orbit coupling, which is left out, may narrow this gap. In our tests on 202 insulators with thallium, pooled over methods from PBE and r²SCAN to hybrids and G₀W₀, it took 0.15 eV off the gap in the median, and up to 1.0."]}, "values": {"volume_Å3_per_atom": 29.04, "density_g_per_cm3": 6.25, "formation_energy_eV_per_atom": -0.293, "cohesive_energy_eV_per_atom": 2.79, "band_gap_eV": 1.31, "least_direct_gap_eV": 1.31, "magnetic_order": "none"}, "structure": {"cell": {"a": 6.365, "b": 24.218, "c": 12.733, "beta": 108.78}, "sites": [["Tl", "4e", 0.059, 0.1779, 0.2735], ["Tl", "4e", 0.1308, 0.5659, 0.6073], ["Tl", "4e", 0.1565, 0.0812, 0.6216], ["Tl", "4e", 0.3241, 0.169, 0.9985], ["As", "4e", 0.2163, 0.7138, 0.0086], ["As", "4e", 0.3505, 0.688, 0.7523], ["As", "4e", 0.4101, 0.5503, 0.3502], ["As", "4e", 0.4249, 0.0536, 0.3966], ["Se", "4e", -0.019, 0.6907, 0.7552], ["Se", "4e", 0.1543, 0.6911, 0.4796], ["Se", "4e", 0.2186, 0.0592, 0.1623], ["Se", "4e", 0.2311, 0.5604, 0.1461], ["Se", "4e", 0.3506, 0.0452, 0.8673], ["Se", "4e", 0.3487, 0.5436, 0.8916], ["Se", "4e", 0.4507, 0.1962, 0.5457], ["Se", "4e", 0.428, 0.7166, 0.2138]], "relaxed_in": "r²SCAN", "starting_structure": "a measured one from the Crystallography Open Database", "before_relaxation": {"space_group": "P2_1/c", "cell": {"a": 6.243, "b": 23.633, "c": 12.356, "beta": 106.66}, "sites": [["Tl", "4e", 0.0498, 0.1782, 0.2779], ["Tl", "4e", 0.1452, 0.5642, 0.6038], ["Tl", "4e", 0.152, 0.0743, 0.6166], ["Tl", "4e", 0.3366, 0.1716, 0.9951], ["As", "4e", 0.2152, 0.7027, 0.0051], ["As", "4e", 0.3765, 0.6894, 0.7474], ["As", "4e", 0.4101, 0.554, 0.3598], ["As", "4e", 0.4202, 0.0562, 0.3914], ["Se", "4e", 0.0105, 0.6903, 0.7627], ["Se", "4e", 0.1473, 0.6957, 0.4812], ["Se", "4e", 0.2256, 0.065, 0.1639], ["Se", "4e", 0.2292, 0.5674, 0.1479], ["Se", "4e", 0.3398, 0.0442, 0.8714], ["Se", "4e", 0.345, 0.5416, 0.885], ["Se", "4e", 0.4364, 0.1938, 0.5487], ["Se", "4e", 0.4432, 0.7148, 0.2196]]}}, "measured": ["Measured at an unlisted temperature: a = 6.243 Å, b = 23.633 Å, c = 12.356 Å and β = 106.66° (Wacker and Kutoglu, Zeitschrift für Kristallographie - New Crystal Structures, 2003; COD 8100311). The relaxed volume is 6.4% larger. In the measured cell, the relaxed fractional coordinates put every atom within 0.27 Å of its measured place."], "notes_on_the_results": {"notes": ["Relaxed TlAsSe₂: space group P2_1/c, 64 atoms in the primitive cell, 29.04 Å³ per atom, 6.25 g/cm³", "Neighbours: Tl1 has 6 Se at 3.08 to 3.59 Å [1 more Se at 3.71 Å]. Tl2 has 6 Se at 3.12 to 3.48 Å, 1 As at 3.53 Å and 1 Tl at 3.73 Å [1 more Se at 3.84 Å]. Tl3 has 7 Se at 3.10 to 3.66 Å. Tl4 has 7 Se at 3.19 to 3.68 Å and 1 Tl at 3.73 Å. As1 and As3 have 3 Se at 2.35 to 2.53 Å [AsSe₃ trigonal pyramid]. As2 has 3 Se (1 at 2.36, 1 at 2.44 and 1 at 2.48 Å) and 1 Tl at 3.53 Å. As4 has 4 Se at 2.40 to 2.85 Å. Se1 has 1 As at 2.36 Å and 3 Tl (1 at 3.20, 1 at 3.23 and 1 at 3.34 Å). Se2 and Se5 have 1 As at 2.35 to 2.37 Å and 4 Tl at 3.08 to 3.47 Å. Se3 has 2 As at 2.43 and 2.85 Å and 4 Tl at 3.12 to 3.57 Å. Se4 has 2 As at 2.43 and 2.49 Å (95° apart) and 2 Tl at 3.46 and 3.54 Å. Se6, Se7 and Se8 have 2 As at 2.40 to 2.63 Å (91 to 99° apart) and 3 Tl at 3.29 to 3.68 Å.", "DFT ends in this structure both from the starting structure and from a learned potential's guess.", "Formation energy: −0.293 eV per atom, from hcp Tl (space group P6_3/mmc), black As (space group Cmce, not its usual form) and trigonal Se (space group P3_121).", "Magnetism: no moments survive from a start with parallel spins.", "Band gap (r²SCAN): 1.31 eV, direct, at a point near k = (0.5, 0.18, 0). Spin–orbit coupling, which is left out, may narrow this gap. In our tests on 202 insulators with thallium, pooled over methods from PBE and r²SCAN to hybrids and G₀W₀, it took 0.15 eV off the gap in the median, and up to 1.0. Here k is in the reciprocal axes of the conventional cell."]}, "run_times": {"this_calculation": ["The learned potential PET-MAD, first guess at the structure, which DFT may not use (64 atoms): 17 s on 4 vCPUs (Intel Xeon).", "VASP, r²SCAN single point, 2 runs (64 atoms, 6 k-points, spin-polarised, light settings): 35 to 38 min each on 16 vCPUs (Intel Xeon).", "The learned potential PET-OMat, finite-difference Hessian to precondition DFT's relaxation, 3 runs (64 atoms): 23 to 28 s each on 4 vCPUs (AMD EPYC), summing to 75 s.", "VASP, r²SCAN relaxation, 3 runs (64 atoms): from 52 min (4 k-points, 8 steps) to 2.7 h (6 k-points, 10 steps) on 32 vCPUs, summing to 5.2 h.", "VASP, r²SCAN single point with band energies (64 atoms, 8 k-points, bands at 63 k-points): 4.8 h on 32 vCPUs (AMD EPYC).", "Together these used 340 vCPU-hours."]}}